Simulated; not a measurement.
{"formula": "SrNi2F6", "space_group": "P-31m", "property": "dielectric response", "method": {"name": "r²SCAN+U (U = 2.4 eV on Ni) finite displacements for the vibrations and the Born charges, by forces and Berry phases, and HSE06 perturbation theory for the electronic permittivity, at 0 K, in its magnetic order", "program": "dft", "known_error": "In our tests of this method on magnetic insulators in which HSE06 gave a value, most of them with a U, the electronic permittivity was typically 5% from the measured one (12 crystals, whose mean errors reached 10%), and the static one typically 7% (15, many measured at room temperature, whose mean errors reached 21%)."}, "notes": ["Perturbation theory here doesn't take r²SCAN with spin, so the electronic permittivity is HSE06's, on the same structure.", "The indices and the reflectance, at normal incidence, hold well below the gap and above the vibrations, and the polarisability is by Clausius and Mossotti's relation. A single permittivity is a mean over directions, and the single index and the reflectance follow from the mean electronic permittivity. The principal indices are listed lowest first, and the birefringence is their spread.", "Tensors have x along a and y in the plane of a and b, and a Born tensor is that of the atom at its site's listed position, with a row for each direction of the field.", "The listed frequencies are harmonic, at Γ and transverse, with each degenerate set given once. Stability away from Γ wasn't calculated.", "The remaining notes are on the crystal's structure and ground state.", "In our tests on five chlorides and bromides, the gap in r²SCAN with a U was up to 1.5 eV too narrow. We have tested no fluoride, whose gap may be several eV too narrow.", "r²SCAN+U can choose the wrong magnetic order, or give one to a crystal that really has none."], "caution": "The crystal's structure or ground state is in some doubt; see the notes after the results.", "structure": {"cell": {"a": 5.247, "c": 5.24}, "sites": [["Sr", "1a", 0, 0, 0], ["Ni", "2d", "1/3", "2/3", 0.5], ["F", "6k", 0.3637, 0, 0.2884]], "relaxed_in": "r²SCAN+U (U = 2.4 eV on Ni)", "starting_structure": "a calculated one from the Alexandria database"}, "values": {"static_permittivity": 5.79, "electronic_permittivity": 2.17, "ionic_permittivity": 3.62, "refractive_index": 1.47, "principal_refractive_indices": [1.454, 1.481, 1.481], "birefringence": 0.027, "reflectance_below_the_gap": 0.037, "electronic_polarisability_Å3_per_formula_unit": 8.36, "static_permittivity_tensor": [[5.69, 0, 0], [0, 5.69, 0], [0, 0, 5.98]], "electronic_permittivity_tensor": [[2.19, 0, 0], [0, 2.19, 0], [0, 0, 2.12]], "born_charges_e": [{"site": "Sr", "mean": 2.51, "tensor": [[2.38, 0, 0], [0, 2.38, 0], [0, 0, 2.77]]}, {"site": "Ni", "mean": 2.01, "tensor": [[2.16, 0, 0], [0, 2.16, 0], [0, 0, 1.7]]}, {"site": "F", "mean": -1.09, "tensor": [[-1.0, 0, -0.36], [0, -1.24, 0], [-0.37, 0, -1.03]]}], "infrared_active_frequencies_cm-1": [104, 136, 197, 239, 341, 368, 398], "permittivity_that_each_adds": [0.82, 1.16, 0.11, 0.08, 0.0, 1.06, 0.38], "other_optical_frequencies_cm-1": [144, 165, 217, 258, 306, 369, 423, 424, 465], "highest_polar_longitudinal_frequency_cm-1": 502}, "ground_state": {"method": "r²SCAN+U", "program": "dft", "energy_above_hull_meV_per_atom": 14, "magnetic_order": "ferromagnetic", "kind_of_order_is_decided_in_this_method": false}, "notes_on_the_results": {"notes": ["Of the 3.62 that the ions add to the mean permittivity, 1.16 comes from the vibration at 136 cm⁻¹ (kinetic energy 64% Sr and 26% F), 1.06 from that at 368 cm⁻¹ (66% F and 33% Ni) and 0.82 from that at 104 cm⁻¹ (64% F and 35% Sr). The polar vibrations' mean frequency, weighted by what each adds and taken over inverse squares, is 153 cm⁻¹.", "The lowest optical vibration's kinetic energy is 64% F and 35% Sr, and the highest one's 100% F.", "The structure's symmetry forbids piezoelectricity.", "For comparison, the crystal was relaxed again and calculated wholly in PBEsol, with a U of 6.2 eV on Ni. Its volume there is 0.4% smaller. Its gap on the k-mesh is then 5.28 eV. That gives a mean electronic permittivity of 2.34 and a static one of 6.13, with the lowest vibration at 105 cm⁻¹. That relaxation, and any run in PBEsol with phonons or Berry phases, count in this record's times, but not in its values.", "The remaining notes are on the crystal's structure and ground state.", "The magnetic order is undecided, since the lowest states are too close to rank with confidence.", "The gap depends on the order: in r²SCAN+U and on the same k-points, another state, with opposed spins and no net moment, has a gap that is 0.07 eV wider."]}, "run_times": {"this_property": ["r²SCAN+U finite-difference Γ-point phonons with their ground state (9 atoms, 81 k-points, spin-polarised): 30 s on 16 vCPUs (AMD EPYC).", "r²SCAN+U single point with Berry-phase polarisation, 7 runs (9 atoms, 5×5×5 k-mesh, spin-polarised): 10 to 41 s each on 4 vCPUs, summing to 3.5 min.", "HSE06 single point (9 atoms, 3×3×3 k-mesh, spin-polarised): 9 s on 16 vCPUs (AMD EPYC).", "HSE06 DFPT permittivity and Born charges with their ground state (9 atoms, 3×3×3 k-mesh, further k-points of its own for the field's response, spin-polarised): 78 s on 16 vCPUs (AMD EPYC).", "PBEsol+U single point, 2 runs (9 atoms, spin-polarised): 8 s (81 k-points) and 9 s (7×7×7 k-mesh) on 4 vCPUs.", "PBEsol+U relaxation (9 atoms, 81 k-points, spin-polarised, 5 steps): 12 s on 4 vCPUs (Intel Xeon).", "PBEsol+U single point with band energies, 3 runs (9 atoms, 7×7×7 k-mesh, spin-polarised): from 12 s (bands at 68 k-points) to 17 s (bands at 33 k-points) on 4 vCPUs, summing to 45 s.", "PBEsol+U DFPT Γ-point phonons, permittivity and Born charges with their ground state (9 atoms, 81 k-points, further k-points of its own for the field's response, spin-polarised): 24 s on 16 vCPUs (AMD EPYC).", "Together these used 56 vCPU-minutes."]}}